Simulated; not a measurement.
{"formula": "Ni8P", "space_group": "I4/mmm", "property": "plasma frequency and Fermi velocity", "method": {"name": "r²SCAN", "program": "Our DFT code and BoltzTraP2 26.3.1", "known_error": "In our tests on 28 metals, its plasma frequencies missed the measured ones by 13% in the median and were mostly too high, most of all in the magnets Fe and FeSn, at 1.7 and 2.6 times the measured."}, "notes": ["BoltzTraP2 interpolated the bands from 1380 irreducible k-points. The sums over the Fermi surface are at 300 K, without spin–orbit coupling. The plasma frequency is Drude's, unscreened. All electrons are taken to have one mean free path λ, which isn't calculated. Correlations that make electrons heavier are left out.", "These are the figures of the magnetic order that is given, and can change much with that order.", "The remaining notes are on the crystal's structure and ground state.", "r²SCAN can give a metal moments that are too large, or that the real one lacks, and can choose the wrong order."], "structure": {"cell": {"a": 7.321, "c": 3.498}, "sites": [["Ni", "8h", 0.3363, 0.3363, 0], ["Ni", "8i", 0.331, 0, 0], ["P", "2a", 0, 0, 0]], "relaxed_in": "r²SCAN", "starting_structure": "a calculated one from the Alexandria database"}, "values": {"plasma_frequency_eV": 4.56, "rms_fermi_velocity_1e5_m_per_s": 3.16, "resistivity_times_mean_free_path_1e-16_ohm_m2": 8.47, "lowest_plasma_frequency_eV": 4.5, "highest_plasma_frequency_eV": 4.67, "resistivity_times_mean_free_path_along_best_axis_1e-16_ohm_m2": 7.77, "resistivity_times_mean_free_path_along_worst_axis_1e-16_ohm_m2": 8.86, "spin_polarisation_of_current_percent": 13}, "ground_state": {"method": "r²SCAN", "program": "our DFT code", "energy_above_hull_meV_per_atom": 92, "magnetic_order": "ferromagnetic"}, "repeats": [{"of": "a sum over the Fermi surface", "report": ["Fermi surface at 300 K, on the structure that our DFT code relaxed, by BoltzTraP2 on VASP's bands in r²SCAN without spin–orbit coupling.", "The plasma frequency is 4.48 eV in the ab plane and 4.67 along c, with a root mean square of 4.55. The root-mean-square velocity is 3.16 × 10⁵ m/s.", "With one mean free path for all electrons, the resistivity times that path is 8.91 × 10⁻¹⁶ Ω m² in the ab plane and 7.79 along c, with a harmonic mean of 8.50.", "The mean plasma frequency is 3.43 eV for the majority spin and 2.98 eV for the minority spin, which add in squares. In this sum the two have 0.22 and 0.60 states per eV and atom, with root-mean-square velocities of 4.62 and 2.42 × 10⁵ m/s. With one relaxation time, the current's spin polarisation is 14%, in favour of the majority spin.", "Each run chooses its own uniform k-mesh, which here has 17,496 points, so part of any difference from another run may be the mesh's."], "run_times": {"this_calculation": ["BoltzTraP2, band interpolation and Boltzmann transport, 4 runs (9 atoms, 18 bands): from 8 s (210 irreducible k-points) to 23 s (1,380 irreducible k-points) on 4 vCPUs, summing to 53 s."]}}], "notes_on_the_results": {"notes": ["The plasma frequency is 4.50 eV in the ab plane and 4.67 along c, with a root mean square of 4.56.", "The resistivity times λ is 8.86 × 10⁻¹⁶ Ω m² in the ab plane and 7.77 along c, with a harmonic mean of 8.47.", "The mean plasma frequency is 3.43 eV for the majority spin and 3.00 eV for the minority spin, which add in squares. In these sums the two spins have 0.22 and 0.61 states per eV and atom, with root-mean-square velocities of 4.64 and 2.42 × 10⁵ m/s. With one relaxation time, the current's spin polarisation is 13%, in favour of the majority spin."]}, "run_times": {"this_property": ["Our DFT code, r²SCAN single point with band energies, 10 runs (9 atoms, 1,029 k-points, spin-polarised): from 14 s (bands at 110 k-points) to 35 s (bands at 256 k-points) on 16 vCPUs, summing to 3.9 min.", "BoltzTraP2, band interpolation and Boltzmann transport, 4 runs (9 atoms, 18 bands): from 9 s (110 irreducible k-points) to 24 s (1,380 irreducible k-points) on 4 vCPUs (AMD EPYC), summing to 56 s.", "Together these used 66 vCPU-minutes."]}}